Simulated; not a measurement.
{"formula": "In2AlAsSe3", "space_group": "Cm", "property": "infrared spectrum", "method": {"name": "r²SCAN+rVV10, from the harmonic vibrations at Γ and the Born charges, with the response to a field in r²SCAN", "program": "dft", "known_error": "In our tests of r²SCAN on 200 measured infrared and Raman lines of 41 crystals, half of the frequencies were within 1.6% and nine in ten within 7%, soft ones worst, but no intensity was compared with a measurement."}, "notes": ["By symmetry, the optical modes are 12A′ + 6A″, seen in both Raman and infrared spectra.", "Only a few kinds of bond are examined in naming a mode's motion, so it may also stretch others.", "The lines are at their harmonic, transverse frequencies. Stability away from Γ wasn't calculated. Intensities are areas, averaged over directions and for a mole of the formula as it's written. A relative one has the largest as 100. Brackets give the direction of the field that is absorbed. Only the main shares of the kinetic energy are given."], "caution": "Some of these results are doubtful; see the notes after them.", "structure": {"cell": {"a": 13.566, "b": 4.05, "c": 7.021, "beta": 99.1}, "sites": [["In", "2a", 0, 0, 0], ["In", "2a", 0.2593, 0, 0.727], ["Al", "2a", 0.4927, 0, 0.4939], ["As", "2a", 0.0625, 0, 0.6678], ["Se", "2a", 0.3204, 0, 0.4061], ["Se", "2a", 0.5778, 0, 0.211], ["Se", "2a", 0.8061, 0, 0.9679]], "relaxed_in": "r²SCAN+rVV10", "starting_structure": "a calculated one, made by putting other elements into a structure from the Materials Project or the Crystallography Open Database and relaxing it with the learned potential PET-OMat"}, "values": {"infrared_active_lines": 18, "strongest_line_cm-1": 328, "its_intensity_km_per_mol": 311, "total_intensity_km_per_mol": 1633, "highest_polar_longitudinal_frequency_cm-1": 429, "lines": [{"frequency_cm-1": 42, "symmetry": "A″ (∥ b)", "relative_intensity": 3, "raman_active": true, "kinetic_energy": "Se 73%, In 20%"}, {"frequency_cm-1": 49, "symmetry": "A′ (⊥ b)", "relative_intensity": 0, "raman_active": true, "kinetic_energy": "In 47%, Se 41%"}, {"frequency_cm-1": 51, "symmetry": "A″ (∥ b)", "relative_intensity": 3, "raman_active": true, "kinetic_energy": "In 50%, Se 47%"}, {"frequency_cm-1": 76, "symmetry": "A″ (∥ b)", "relative_intensity": 0, "raman_active": true, "kinetic_energy": "As 52%, In 22%, Al 19%"}, {"frequency_cm-1": 81, "symmetry": "A′ (⊥ b)", "relative_intensity": 0, "raman_active": true, "kinetic_energy": "In 43%, Se 40%"}, {"frequency_cm-1": 104, "symmetry": "A′ (⊥ b)", "relative_intensity": 14, "raman_active": true, "kinetic_energy": "Se 59%, In 28%"}, {"frequency_cm-1": 135, "symmetry": "A′ (⊥ b)", "relative_intensity": 7, "raman_active": true, "kinetic_energy": "Se 73%, In 23%"}, {"frequency_cm-1": 170, "symmetry": "A″ (∥ b)", "relative_intensity": 52, "raman_active": true, "kinetic_energy": "Se 66%, In 34%"}, {"frequency_cm-1": 178, "symmetry": "A′ (⊥ b)", "relative_intensity": 12, "raman_active": true, "kinetic_energy": "Se 68%, In 24%"}, {"frequency_cm-1": 181, "symmetry": "A′ (⊥ b)", "relative_intensity": 10, "raman_active": true, "kinetic_energy": "Se 83%"}, {"frequency_cm-1": 186, "symmetry": "A″ (∥ b)", "relative_intensity": 30, "raman_active": true, "kinetic_energy": "Se 66%, In 33%"}, {"frequency_cm-1": 205, "symmetry": "A′ (⊥ b)", "relative_intensity": 53, "raman_active": true, "kinetic_energy": "In 45%, Se 38%, As 16%"}, {"frequency_cm-1": 220, "symmetry": "A′ (⊥ b)", "relative_intensity": 4, "raman_active": true, "kinetic_energy": "As 42%, Se 30%, In 26%"}, {"frequency_cm-1": 225, "symmetry": "A′ (⊥ b)", "relative_intensity": 22, "raman_active": true, "kinetic_energy": "As 66%, In 27%"}, {"frequency_cm-1": 236, "symmetry": "A′ (⊥ b)", "relative_intensity": 34, "raman_active": true, "kinetic_energy": "Se 52%, In 45%"}, {"frequency_cm-1": 322, "symmetry": "A′ (⊥ b)", "relative_intensity": 92, "raman_active": true, "kinetic_energy": "Al 85%", "motion": "stretches Al–Se"}, {"frequency_cm-1": 328, "symmetry": "A″ (∥ b)", "relative_intensity": 100, "raman_active": true, "kinetic_energy": "Al 73%, As 27%", "motion": "stretches Al–As"}, {"frequency_cm-1": 417, "symmetry": "A′ (⊥ b)", "relative_intensity": 86, "raman_active": true, "kinetic_energy": "Al 83%", "motion": "stretches Al–Se"}]}, "ground_state": {"method": "r²SCAN+rVV10", "program": "dft", "energy_above_hull_meV_per_atom": 34, "magnetic_order": "none"}, "notes_on_the_results": {"notes": ["The second strongest line, at 322 cm⁻¹, is 92% as strong as the strongest, so a small error could make them change places.", "The Born charges, as means over directions and each element's atoms, are 2.68 for In, 2.34 for Al, −1.90 for As and −1.94 for Se. A line's dipole needn't follow from the mean Born charges, since their principal values run from −2.88 to −0.90 for Se.", "The remaining notes are on the crystal's structure and ground state.", "At its size, the gap in r²SCAN+rVV10 is typically 20 to 40% too narrow, by our tests, and can be under half the real one."]}, "run_times": {"this_property": ["r²SCAN+rVV10 finite-difference Γ-point phonons with their ground state (7 atoms, 128 k-points): 3.5 min on 16 vCPUs (Intel Xeon).", "r²SCAN DFPT permittivity and Born charges with their ground state (7 atoms, 128 k-points, further k-points of its own for the field's response): 8.3 min on 4 vCPUs (Intel Xeon Platinum 8488C).", "Together these used 89 vCPU-minutes."]}}